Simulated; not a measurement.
{"material": "amorphous SiO₂/largely crystalline HfO₂ with an oxide layer of 50% Mo and 50% Pr", "family": "dipole layers between amorphous silica and largely crystalline hafnia", "design": {"dopant": "Pr", "codopant": "Mo", "share": 50}, "added_cations_1e14_per_cm2": {"Mo": 3.63, "Pr": 3.63}, "method": "Learned potentials made this structure. NEP89 quenched the two films, and PET-MAD relaxed them, and then, with every mass set to 25 u, melted the middle of the stack at 5000 K, held it at 3200 K for 4.5 ps, cooled it to 1400 K in 9 ps and then to 100 K, and relaxed it. r²SCAN in our DFT code at 500 eV (PAW, Γ point, dipole correction) then relaxed it for up to 12 steps, towards 0.12 eV/Å. Atoms tagged 0 stayed where the potentials put them, and those tagged 2 moved as one body. The undoped stacks' and crystalline oxides' values were calculated beforehand in our DFT code, with the same PAW files. A threshold shift is the vacuum step of a blank, which is the same stack with a layer of HfO₂, less this stack's. The learned potential is poor for open 4f shells, so it melted La in place of Pr, and only the DFT relaxation tells the two apart. There Pr is trivalent, with its 4f electrons held in the core, so their levels are left out of the gap.", "check_against_measurements": "This method missed its check: for six elements, differences between mean shifts were 0.32 V off, where 0.25 was allowed and predicting no change gives 0.44. That supports a large change's direction, and not its size. The other quantities are unchecked. No measured shift was compared for Mo. No measured shift was compared for Pr.", "limits": "There is no silicon channel, gate metal or fixed charge, and the layer was put at the interface by hand. The potentials have no explicit long-range electrostatics. PET-MAD's energies favour large dipoles more than r²SCAN's do, so it probably exaggerates differences between layers. The slab's free faces can set its gap. The melt's height is fixed by an assumed volume for each oxide, which the added thickness mostly repeats.", "note": "This is one small glass. Its step scatters from glass to glass by 0.6 to 1.2 V, depending on the layer, so only the mean of many is a prediction. A state's shares are as our DFT code divides it among the atoms, and another division would give other shares.", "caution": "Some of these results are doubtful; see the notes after them.", "zero_of_the_shifts": "The blank only adds HfO₂ to HfO₂, which should shift nothing, yet its vacuum step lies 0.26 ± 0.05 V from that of the stack with no layer, for an unknown cause. So the zero of these shifts is unsure by about that much, and those from the blank were mostly more negative than the measured ones.", "threshold_shift_of_all_cells_V": {"mean": -0.447, "standard_error": 0.077, "cells": 127, "mean_from_the_stack_with_no_layer": -0.185}, "r2SCAN": {"vacuum_step_hafnia_less_silica_eV": -1.607, "slab_gap_eV": 2.36, "highest_filled_state_shares": {"Si": 0.03, "O": 0.96, "Hf": 0.0, "Pr": 0.01, "Mo": 0.0}, "lowest_empty_state_shares": {"Si": 0.0, "O": 0.34, "Hf": 0.04, "Pr": 0.01, "Mo": 0.6}, "threshold_shift_V": -0.086, "largest_force_left_eV_per_angstrom": 0.117, "dopants": {"Mo": {"effective_coordination_number": 3.93, "oxygen_bond_angstrom": 1.784, "share_of_its_oxygens_on_Si": 0.24, "share_of_its_oxygens_on_Hf": 0.35}, "Pr": {"effective_coordination_number": 5.04, "oxygen_bond_angstrom": 2.393, "share_of_its_oxygens_on_Si": 0.38, "share_of_its_oxygens_on_Hf": 0.38}}, "Si_O_Si_bridges": 43, "oxygens_on_one_Si": 10, "O_O_bonds": 0}, "structure_from_the_learned_potentials": {"cell_angstrom": [10.5, 10.5, 30.0], "elements": "Si O O O O O Si O O O O O Si Si O Si O O O Si O O O Si O Si Si Si O O Si Si O Si Si Si O O O Si Si O Si O O Si O O O O O Si O Si O O O O Si O Si O Si O O O O O O O O O O O O O O O Hf Hf O O O O O Hf Hf Hf Hf O O O O O O O Hf O Hf Hf O Hf O Hf Hf O O O O O Hf O O O O O O Hf O O O Hf O O Hf Hf O Hf O O Hf O Hf Hf O Hf O O O O O O Hf Hf O Pr O O O O O O O O Mo Mo O O O Pr O Pr O O O O Mo Pr Mo O", "tags": "11011111001111111000010010000111011000100000100000101010101000101110011111122212122121211121221121222221222111211212211212111112221221221112221111111111111111111111111111", "positions_angstrom": [[9.47, 1.812, 11.444], [7.905, 4.181, 15.926], [5.498, 1.942, 7.694], [8.377, 7.239, 11.355], [9.072, 0.432, 12.138], [3.671, 8.177, 9.713], [2.648, 6.962, 9.318], [3.652, 1.044, 12.45], [8.62, 5.064, 6.594], [3.021, 6.167, 7.9], [5.582, 0.624, 14.211], [7.007, 4.834, 11.266], [5.062, 8.68, 10.424], [6.941, 3.252, 11.7], [3.463, 6.562, 13.074], [9.002, 5.214, 15.251], [5.71, 7.304, 14.427], [2.45, 4.68, 5.691], [6.457, 4.384, 7.923], [3.416, 8.642, 6.155], [3.221, 0.674, 7.334], [8.27, 5.841, 9.123], [1.993, 8.897, 6.951], [6.089, 3.212, 6.871], [9.467, 4.821, 13.794], [8.752, 9.887, 7.216], [2.376, 6.126, 6.385], [6.188, 8.374, 7.706], [5.011, 3.895, 5.868], [3.673, 1.594, 9.786], [2.123, 6.323, 12.141], [4.549, 1.237, 11.107], [9.232, 0.253, 5.916], [8.277, 5.75, 10.753], [10.366, 4.399, 12.505], [0.744, 7.982, 7.477], [3.233, 3.182, 7.686], [9.786, 8.64, 7.388], [1.139, 7.64, 9.037], [7.53, 5.58, 7.71], [8.826, 3.444, 6.495], [0.48, 1.343, 7.534], [0.002, 1.269, 5.974], [3.533, 9.895, 5.124], [2.594, 5.979, 10.588], [3.462, 3.5, 6.087], [7.404, 2.807, 6.024], [4.726, 8.61, 7.088], [8.807, 0.345, 8.535], [3.287, 2.171, 5.18], [3.955, 9.086, 13.522], [3.953, 1.818, 8.235], [5.144, 10.253, 10.799], [2.821, 0.724, 5.727], [1.364, 4.979, 12.68], [9.991, 2.781, 5.567], [5.584, 2.462, 11.245], [9.069, 2.975, 8.037], [4.677, 7.649, 13.211], [6.768, 6.92, 7.288], [9.789, 1.638, 8.594], [0.836, 6.633, 6.547], [4.137, 0.196, 13.766], [7.237, 9.408, 7.042], [5.371, 7.806, 11.746], [10.393, 1.641, 10.086], [10.323, 2.78, 12.454], [3.229, 7.18, 5.474], [1.272, 0.677, 5.213], [9.676, 4.993, 11.174], [7.183, 3.051, 13.268], [6.214, 8.472, 9.309], [3.624, 5.379, 21.196], [1.08, 0.336, 19.032], [8.158, 1.521, 17.155], [10.07, 5.359, 24.826], [2.013, 5.364, 24.866], [7.581, 3.616, 23.058], [7.675, 1.696, 19.279], [0.865, 0.109, 24.446], [9.341, 5.314, 21.145], [10.108, 3.608, 22.869], [2.014, 8.858, 24.866], [3.712, 1.897, 21.236], [4.815, 5.37, 24.807], [2.4, 1.98, 19.665], [3.446, 8.863, 23.331], [10.148, 1.353, 17.556], [2.613, 5.341, 19.401], [5.339, 5.296, 16.882], [4.816, 1.87, 24.809], [2.29, 3.644, 15.102], [10.107, 7.11, 22.87], [4.856, 7.115, 22.849], [3.655, 7.158, 19.23], [3.827, 3.602, 19.205], [8.698, 5.366, 23.354], [3.741, 8.898, 21.157], [8.698, 1.866, 23.353], [0.866, 7.111, 24.448], [7.583, 7.118, 23.058], [6.106, 0.118, 24.441], [4.815, 8.868, 24.805], [5.154, 3.727, 20.747], [0.867, 3.61, 24.448], [2.327, 0.11, 23.048], [4.855, 3.614, 22.853], [7.952, 9.382, 14.28], [9.084, 7.452, 19.043], [0.94, 1.774, 21.088], [6.108, 3.617, 24.441], [0.922, 8.912, 20.821], [6.286, 8.863, 20.943], [7.255, 5.368, 24.87], [10.331, 2.735, 15.987], [2.33, 3.614, 23.051], [10.07, 8.866, 24.825], [7.571, 8.846, 19.298], [8.887, 8.901, 21.171], [2.017, 1.86, 24.865], [6.455, 0.089, 19.088], [6.108, 7.118, 24.438], [6.155, 5.42, 20.698], [9.051, 0.055, 19.084], [2.447, 9.065, 19.513], [10.13, 3.45, 20.779], [2.925, 0.346, 14.928], [3.447, 1.863, 23.334], [7.258, 1.87, 24.876], [7.58, 0.12, 23.059], [5.176, 7.154, 20.647], [7.255, 8.869, 24.871], [3.446, 5.365, 23.333], [5.119, 0.146, 20.722], [2.327, 7.113, 23.046], [8.698, 8.869, 23.352], [0.187, 10.33, 16.181], [1.361, 3.922, 19.969], [6.212, 1.971, 20.75], [4.854, 0.116, 22.852], [10.075, 1.86, 24.822], [10.106, 0.106, 22.866], [10.091, 7.192, 20.742], [10.279, 0.104, 20.743], [5.579, 2.623, 16.19], [9.908, 8.821, 11.421], [1.134, 7.579, 12.1], [10.333, 5.314, 16.209], [3.624, 0.233, 19.316], [1.666, 2.47, 17.659], [5.891, 9.103, 16.208], [8.148, 2.551, 10.86], [8.297, 8.662, 16.922], [6.674, 3.487, 18.687], [6.377, 3.907, 16.952], [7.296, 8.318, 15.464], [8.289, 6.66, 15.283], [9.556, 2.767, 18.945], [2.131, 5.253, 17.358], [0.151, 7.476, 17.273], [1.496, 8.089, 15.12], [7.6, 1.417, 14.668], [0.673, 10.031, 13.393], [1.067, 6.693, 19.481], [6.094, 7.627, 18.717], [2.248, 8.563, 17.592], [1.288, 3.813, 16.42], [4.326, 7.528, 16.969], [1.385, 9.813, 14.918], [8.829, 1.791, 21.166]]}, "structure_after_r2SCAN": {"cell_angstrom": [10.5, 10.5, 30.0], "elements": "Si O O O O O Si O O O O O Si Si O Si O O O Si O O O Si O Si Si Si O O Si Si O Si Si Si O O O Si Si O Si O O Si O O O O O Si O Si O O O O Si O Si O Si O O O O O O O O O O O O O O O Hf Hf O O O O O Hf Hf Hf Hf O O O O O O O Hf O Hf Hf O Hf O Hf Hf O O O O O Hf O O O O O O Hf O O O Hf O O Hf Hf O Hf O O Hf O Hf Hf O Hf O O O O O O Hf Hf O Pr O O O O O O O O Mo Mo O O O Pr O Pr O O O O Mo Pr Mo O", "tags": "11011111001111111000010010000111011000100000100000101010101000101110011111122212122121211121221121222221222111211212211212111112221221221112221111111111111111111111111111", "positions_angstrom": [[9.453, 1.786, 11.432], [7.864, 4.09, 15.732], [5.498, 1.942, 7.694], [8.448, 7.198, 11.364], [9.062, 0.441, 12.21], [3.648, 8.167, 9.728], [2.64, 6.949, 9.31], [3.622, 0.958, 12.432], [8.62, 5.064, 6.594], [3.021, 6.167, 7.9], [5.64, 0.419, 14.023], [7.043, 4.803, 11.206], [5.055, 8.664, 10.409], [6.938, 3.224, 11.646], [3.479, 6.444, 12.999], [8.967, 5.125, 15.105], [5.701, 7.154, 14.348], [2.45, 4.68, 5.691], [6.457, 4.384, 7.923], [3.416, 8.642, 6.155], [3.221, 0.674, 7.334], [8.281, 5.88, 9.097], [1.993, 8.897, 6.951], [6.089, 3.212, 6.871], [9.378, 4.88, 13.6], [8.752, 9.887, 7.216], [2.376, 6.126, 6.385], [6.188, 8.374, 7.706], [5.011, 3.895, 5.868], [3.661, 1.569, 9.781], [2.126, 6.258, 12.08], [4.534, 1.21, 11.105], [9.232, 0.253, 5.916], [8.311, 5.735, 10.715], [10.35, 4.385, 12.396], [0.744, 7.982, 7.477], [3.233, 3.182, 7.686], [9.786, 8.64, 7.388], [1.132, 7.64, 9.04], [7.53, 5.58, 7.71], [8.826, 3.444, 6.495], [0.48, 1.343, 7.534], [0.002, 1.269, 5.974], [3.533, 9.895, 5.124], [2.594, 5.915, 10.534], [3.462, 3.5, 6.087], [7.404, 2.807, 6.024], [4.726, 8.61, 7.088], [8.807, 0.345, 8.535], [3.287, 2.171, 5.18], [3.902, 8.947, 13.472], [3.953, 1.818, 8.235], [5.145, 10.231, 10.791], [2.821, 0.724, 5.727], [1.344, 4.941, 12.632], [9.991, 2.781, 5.567], [5.56, 2.445, 11.229], [9.069, 2.975, 8.037], [4.681, 7.535, 13.136], [6.768, 6.92, 7.288], [9.789, 1.638, 8.594], [0.836, 6.633, 6.547], [4.146, 0.067, 13.711], [7.237, 9.408, 7.042], [5.396, 7.757, 11.7], [10.389, 1.578, 10.092], [10.304, 2.77, 12.416], [3.229, 7.18, 5.474], [1.272, 0.677, 5.213], [9.711, 4.931, 11.027], [7.209, 3.011, 13.199], [6.21, 8.464, 9.303], [3.591, 5.208, 20.897], [1.065, 0.169, 18.759], [8.158, 1.321, 16.864], [10.044, 5.184, 24.534], [1.987, 5.19, 24.574], [7.555, 3.442, 22.766], [7.643, 1.524, 18.977], [0.839, -0.066, 24.154], [9.309, 5.137, 20.864], [10.081, 3.434, 22.577], [1.988, 8.683, 24.574], [3.685, 1.728, 20.95], [4.788, 5.196, 24.515], [2.373, 1.81, 19.39], [3.419, 8.688, 23.039], [10.145, 1.182, 17.286], [2.586, 5.161, 19.086], [5.216, 5.124, 16.638], [4.79, 1.695, 24.517], [2.292, 3.417, 14.827], [10.081, 6.936, 22.578], [4.83, 6.94, 22.557], [3.608, 6.989, 18.941], [3.794, 3.422, 18.913], [8.672, 5.192, 23.062], [3.7, 8.728, 20.864], [8.671, 1.692, 23.061], [0.839, 6.936, 24.156], [7.557, 6.944, 22.766], [6.08, -0.056, 24.149], [4.789, 8.693, 24.513], [5.118, 3.552, 20.458], [0.84, 3.435, 24.156], [2.301, -0.064, 22.756], [4.829, 3.439, 22.561], [7.969, 9.251, 14.16], [9.026, 7.245, 18.769], [0.908, 1.606, 20.806], [6.081, 3.443, 24.148], [0.887, 8.72, 20.494], [6.246, 8.687, 20.671], [7.229, 5.193, 24.578], [10.321, 2.535, 15.701], [2.303, 3.439, 22.759], [10.044, 8.692, 24.533], [7.555, 8.675, 19.031], [8.861, 8.722, 20.884], [1.99, 1.685, 24.573], [6.437, -0.084, 18.814], [6.081, 6.943, 24.146], [6.119, 5.244, 20.407], [9.033, -0.105, 18.821], [2.425, 8.898, 19.208], [10.099, 3.28, 20.486], [2.988, 0.176, 14.924], [3.42, 1.688, 23.042], [7.231, 1.695, 24.584], [7.553, -0.055, 22.767], [5.138, 6.978, 20.354], [7.228, 8.695, 24.579], [3.419, 5.191, 23.041], [5.095, -0.029, 20.432], [2.3, 6.939, 22.754], [8.671, 8.694, 23.06], [0.18, 10.089, 15.992], [1.336, 3.765, 19.706], [6.179, 1.802, 20.455], [4.828, -0.058, 22.56], [10.048, 1.685, 24.53], [10.079, -0.068, 22.574], [10.059, 7.003, 20.433], [10.257, -0.072, 20.462], [5.571, 2.466, 15.881], [9.954, 8.814, 11.426], [1.173, 7.534, 12.024], [10.329, 5.11, 16.02], [3.608, 0.06, 19.026], [1.652, 2.302, 17.402], [5.841, 9.011, 16.046], [8.127, 2.479, 10.802], [8.264, 8.653, 16.818], [6.623, 3.302, 18.389], [6.302, 3.767, 16.673], [7.278, 8.246, 15.376], [8.363, 6.61, 15.308], [9.531, 2.597, 18.66], [2.154, 5.058, 17.047], [0.1, 7.281, 16.991], [1.442, 7.861, 14.883], [7.676, 1.241, 14.444], [0.818, 9.956, 13.26], [1.014, 6.494, 19.146], [6.061, 7.455, 18.437], [2.231, 8.411, 17.272], [1.286, 3.618, 16.138], [4.311, 7.347, 16.69], [1.46, 9.602, 14.8], [8.798, 1.618, 20.878]]}, "notes_on_the_results": {"known_limit": "Where our DFT code holds a lanthanide's 4f shell in the core, it uses pslibrary's PAW files with an added f projector. That projector was set by agreement with VASP, so a repeat in VASP isn't wholly independent. "}, "run_times": ["melt and quench of 2 cells with the learned potential PET-MAD, 64 runs (170 atoms): 4,188 to 8,327 s each on 4 vCPUs (AMD EPYC).", "r²SCAN relaxation in our DFT code, 128 runs (170 atoms): 178 to 1,289 s each on 16 vCPUs (AMD EPYC, Intel Xeon).", "HSE06 single point in our DFT code, 4 runs (170 atoms): 519 to 1,327 s each on 16 vCPUs (AMD EPYC, Intel Xeon)."]}